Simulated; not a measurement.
{"formula": "Np(PO4)F", "space_group": "P2_1/c", "property": "magnetic ground state among collinear orders", "method": {"name": "r²SCAN", "program": "dft", "known_error": "On compounds of Ce, Yb and the actinides in our tests, it told rightly whether a magnet has a net moment or is an antiferromagnet in 29 of 41, and gave moments to 30 of 43 that have no magnetic order."}, "notes": ["The moments are spins alone, and a site's is that within a sphere whose radius is about 0.4 of its atom's shortest bond.", "The values with spin–orbit coupling rest on a further run, with no atom moved and the spins started along c. All the others leave it out.", "A partly filled 5f shell has several states in r²SCAN, and a calculation can end in one that is up to 0.1 eV per atom above the lowest, with another gap and another ranking of the magnetic orders. An order of the 5f electrons can distort a crystal far more here than it really does: in our tests it strained a cubic one by 3.5%.", "The moments on neptunium are the spins alone, without the orbital moment, which opposes the spin and is usually as large or larger. The real moments on neptunium, and their order, may be quite different, or they may vanish.", "r²SCAN puts the filled 5f levels of neptunium too high and the empty ones too low, so the real gap may be much wider than r²SCAN's, as it was by 1.5 to 2 eV in our tests of three dioxides."], "caution": "Some of these results are doubtful; see the notes after them.", "structure": {"cell": {"a": 6.959, "b": 6.319, "c": 8.659, "beta": 91.7}, "sites": [["Np", "4e", 0.2477, 0.1515, 0.4464], ["P", "4e", 0.2556, 0.6834, 0.6047], ["O", "4e", 0.0794, 0.6745, 0.0628], ["O", "4e", 0.2555, 0.6152, 0.7721], ["O", "4e", 0.2627, 0.0058, 0.9957], ["O", "4e", 0.4256, 0.6638, 0.0741], ["F", "4e", 0.2273, 0.1917, 0.7138]], "relaxed_in": "r²SCAN", "starting_structure": "a calculated one from the Materials Project"}, "values": {"magnetic_order": "antiferromagnetic", "kind_of_order_is_decided_in_this_method": true, "net_moment_μB_per_formula_unit": 0.0, "site_moments_μB": {"Np": [2.59, -2.59]}, "with_spin_orbit": {"sizes_of_spin_moments_μB": {"Np": 2.46}}, "without_it_on_the_same_k_points": {"sizes_of_spin_moments_μB": {"Np": 2.59}}, "list_of_orders_from_another_structure_or_filling": [{"order": "spins opposed in half of the Np–Np pairs at 4.03 Å, none at 4.52 Å and none at 6.32 Å", "energy_meV_per_magnetic_atom": -54}, {"order": "spins opposed in half of the Np–Np pairs at 4.03 Å, none at 4.52 Å and all at 6.32 Å", "energy_meV_per_magnetic_atom": -53}, {"order": "spins opposed in half of the Np–Np pairs at 4.03 Å, half at 4.52 Å and none at 6.32 Å", "energy_meV_per_magnetic_atom": -52}, {"order": "spins opposed in half of the Np–Np pairs at 4.03 Å, half at 4.52 Å and all at 6.32 Å", "energy_meV_per_magnetic_atom": -52}, {"order": "spins opposed in half of the Np–Np pairs at 4.03 Å, all at 4.52 Å and none at 6.32 Å", "energy_meV_per_magnetic_atom": -51}, {"order": "the ground state's order (spins opposed in all of the Np–Np pairs at 4.03 Å, none at 4.52 Å and none at 6.32 Å)", "energy_meV_per_magnetic_atom": -1.6}, {"order": "parallel spins", "energy_meV_per_magnetic_atom": 0}]}, "ground_state": {"method": "r²SCAN", "program": "dft", "energy_above_hull_meV_per_atom": 0}, "notes_on_the_results": {"notes": ["By their coarse meshes of k-points, the list's energies can be several meV off.", "The crystal's relaxation began in space group Pnma with 28 atoms in the primitive cell, and didn't keep that symmetry.", "Spins are opposed in all of the Np–Np pairs at 4.08 Å and in none at 4.50 Å. The spins form alternating (100) layers, 3.5 Å apart. The pairs that F bridges at over 140° are Np–F–Np at 4.50 Å (159°), all parallel.", "This is the lowest state found from 14 collinear starts. The list's distances and energies, per Np, are from rougher runs with fewer k-points, on the structure to which parallel spins first relaxed. With the two compared states relaxed and with the full k-points, this state lies 1.3 meV per Np below parallel spins. The order that is lowest in the list ends 0.3 meV per Np above this one. The list leaves out further states, from −51 up.", "Parallel spins gain 131 meV per Np by a distortion that changes the crystal's symmetry, to which an opposed order led, and the comparison allows for that. Much of that gain may come from another filling of the f orbitals, and not from the atoms' moves.", "The list is from before parallel spins gained 131 meV per Np, so its differences hold much of that gain, and aren't couplings of the spins."]}}